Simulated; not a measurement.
{"material": "monolayer ZrS₂ on Ag(110)", "family": "contacts to monolayer semiconductors", "design": {"channel": "ZrS2", "contact": "Ag", "face": "(110)"}, "system": "monolayer ZrS₂ on Ag(110)", "channel": "ZrS₂", "contact": "Ag", "contact_structure": "fcc", "contact_face": "(110)", "method": "One unstrained sheet on a slab of the contact, relaxed in r²SCAN+rVV10 by our DFT code, with 0.1 eV of Gaussian smearing, from a structure that the learned potential PET-MAD had chosen and relaxed. The Fermi level and the electrostatic potential are from r²SCAN+rVV10 single points in our DFT code. The work of separation is from r²SCAN+rVV10 single points on the whole and its two parts, in our DFT code. The free sheet's HSE06 band edges, from our DFT code, with corrections for spin–orbit coupling and the k-mesh from r²SCAN+rVV10 in VASP 6.6.1 (our patched build), are placed by the electrostatic potential at the sheet's innermost atoms. The values are the cells' weighted mean. The sheet can shift the work function even of this contact's underside, so that is taken from a single point on each bare slab, with the contact's atoms left in place, in r²SCAN+rVV10 in our DFT code. The change in the vacuum level is counted from that bare underside too, so it includes any change that the sheet makes by moving the contact's top atoms.", "check_against_measurements": {"summary": "Against published spectra of 18 monolayers on clean conductors (such as those of Bruix et al.), hole barriers were 0.20 eV off (root mean square, and 0.64 at worst), and the change from one channel to another 0.13 eV off, while three monolayer transistors' electron barriers (Xing et al. and Liu et al.) were 0.16 to 0.63 eV under the calculated ones. The change from one contact to another is much less sure: in those spectra it was 0.23 eV off, no better than predicting no change (0.20), and in devices, mostly of thicker flakes that were calculated as one sheet, it was 0.34 eV off against 0.42, a gain that rests on one laboratory's series, with only 5 of 14 large calculated changes measured at half their size or more. One more measured contact gave no result, as its relaxation didn't settle. A later comparison, with one spectrum each of MoSSe, WSSe, PtTe₂, phosphorene, arsenene and PbI₂ (such as that of Sakano et al.), was worse: their hole barriers were 0.38 eV off (0.73 for phosphorene), and a change of channel 0.41 eV, against 0.73 for predicting none. Beyond those, only the dichalcogenides of Mo and W, PtSe₂, InSe and GaSe were compared. The other properties, the metallic compounds and most of the other contacts weren't.", "properties": {"electron barrier": {"bar": "missed, with an error of 0.23 eV in a change of contact in spectra, against 0.20 for predicting no change, though it met the bar in devices and, over all the spectra, for a change of channel", "least_change_taken_as_resolved": "0.45 eV"}, "hole barrier": {"bar": "missed, with an error of 0.23 eV in a change of contact in spectra, against 0.20 for predicting no change, though it met the bar in devices and, over all the spectra, for a change of channel", "least_change_taken_as_resolved": "0.45 eV"}}, "failed": {"a barrier's change between two contacts, against spectra": "an error in a change of 0.23 eV, against a bar of 0.40 and 0.20 for predicting no change, though it beat that against devices"}}, "limits": "This is an ideal, clean and static contact to an undoped sheet, unlike a metal that is evaporated straight onto one. The free sheet's edges are moved rigidly, which leaves out the contact's screening of the gap and the mixing of their states. Barriers read from transistors can be far lower. Only pure Fe, Co and Ni have spin, and no charge density wave is looked for, though a contact's free top layer can relax into one. A thin slab's work function and the change in its vacuum level swing with its thickness, and the sheet can settle differently on each slab. Here the two slabs' changes are 0.13 eV apart (3.2% of the work function).", "caution": "Some of these results are doubtful; see the notes after them.", "definitions": "The electron barrier is the sheet's conduction edge less the Fermi level, and the hole barrier the Fermi level less its valence edge. The spacing is between the two facing planes of atoms. The work of separation parts the two without letting either relax.", "free_sheet": {"structure": "1T", "lattice_A": [3.678, 3.678], "ionisation_energy_eV": 7.059, "electron_affinity_eV": 5.073}, "values": {"electron_barrier_eV": null, "hole_barrier_eV": null, "work_function_of_slab_underside_eV": 4.183, "vacuum_level_change_on_adding_sheet_eV": 1.049, "rigid_work_of_separation_J_per_m2": 0.934, "spacing_between_outer_planes_A": 2.282}, "cells": [{"contact_thickness": "6 planes", "contact_strains": [0.0261, -0.0283], "area_A2": 93.73, "weight": 0.5, "values": {"electron_barrier_eV": null, "hole_barrier_eV": null, "work_function_of_slab_underside_eV": 4.213, "vacuum_level_change_on_adding_sheet_eV": 0.983, "rigid_work_of_separation_J_per_m2": 0.96, "spacing_between_outer_planes_A": 2.266}, "largest_force_eV_per_A": 0.011, "structure_from_learned_potential": {"cell_A": [[-1.839, 9.556, 0.0], [-9.195, -3.185, 0.0], [0.0, 0.0, 26.473]], "symbols": ["Zr", "S", "S", "Zr", "S", "S", "Zr", "S", "S", "Zr", "S", "S", "Zr", "S", "S", "Zr", "S", "S", "Zr", "S", "S", "Zr", "S", "S", "Ag", "Ag", "Ag", "Ag", "Ag", "Ag", "Ag", "Ag", "Ag", "Ag", "Ag", "Ag", "Ag", "Ag", "Ag", "Ag", "Ag", "Ag", "Ag", "Ag", "Ag", "Ag", "Ag", "Ag", "Ag", "Ag", "Ag", "Ag", "Ag", "Ag", "Ag", "Ag", "Ag", "Ag", "Ag", "Ag", "Ag", "Ag", "Ag", "Ag", "Ag", "Ag", "Ag", "Ag", "Ag", "Ag", "Ag", "Ag"], "positions_A": [[-11.816, 1.55, 18.01], [-11.818, 3.655, 19.462], [-9.971, 2.622, 16.518], [-13.653, 4.704, 18.032], [-13.68, 6.842, 19.449], [-11.82, 5.791, 16.552], [-8.153, 1.556, 18.048], [-8.127, 3.673, 19.473], [-6.317, 2.597, 16.521], [-9.967, 4.716, 18.044], [-9.994, 6.848, 19.473], [-8.149, 5.793, 16.544], [-11.834, 7.915, 18.052], [-11.835, 10.042, 19.466], [-9.975, 8.967, 16.587], [-4.482, 1.55, 18.025], [-4.456, 3.661, 19.449], [-2.626, 2.591, 16.516], [-6.29, 4.724, 18.017], [-6.293, 6.839, 19.465], [-4.46, 5.788, 16.511], [-8.145, 7.9, 18.063], [-8.145, 10.042, 19.465], [-6.311, 8.955, 16.548], [-4.598, -1.574, 14.164], [-8.508, -0.423, 14.138], [-0.004, -0.037, 14.169], [-3.906, 1.197, 14.228], [-7.817, 2.392, 14.262], [-3.222, 3.962, 14.224], [-7.139, 5.209, 14.211], [-2.518, 6.722, 14.247], [-4.818, 5.962, 12.806], [-6.898, -2.396, 12.776], [-9.422, 4.358, 12.799], [-2.293, -0.814, 12.778], [-6.204, 0.421, 12.787], [-1.622, 1.984, 12.78], [-5.531, 3.199, 12.811], [-0.909, 4.773, 12.808], [-3.218, 3.982, 11.33], [-7.126, 5.176, 11.33], [-7.816, 2.389, 11.33], [-2.529, 6.769, 11.33], [-6.437, 7.963, 11.33], [-11.034, 6.371, 11.33], [-3.908, 1.194, 11.33], [-8.506, -0.398, 11.33], [-1.609, 1.991, 9.858], [-5.517, 3.185, 9.858], [-6.207, 0.398, 9.858], [-10.115, 1.593, 9.858], [-4.828, 5.972, 9.858], [-9.425, 4.38, 9.858], [-2.299, -0.796, 9.858], [-6.896, -2.389, 9.858], [0.0, 0.0, 8.356], [-3.908, 1.194, 8.356], [-4.598, -1.593, 8.356], [-8.506, -0.398, 8.356], [-3.218, 3.982, 8.356], [-7.816, 2.389, 8.356], [-2.529, 6.769, 8.356], [-7.126, 5.176, 8.356], [-9.425, 4.38, 7.0], [-2.299, -0.796, 7.0], [-4.828, 5.972, 7.0], [-6.896, -2.389, 7.0], [-1.609, 1.991, 7.0], [-6.207, 0.398, 7.0], [-10.115, 1.593, 7.0], [-5.517, 3.185, 7.0]]}, "structure_after_dft": {"cell_A": [[-1.839, 9.556, 0.0], [-9.195, -3.185, 0.0], [0.0, 0.0, 26.473]], "symbols": ["Zr", "S", "S", "Zr", "S", "S", "Zr", "S", "S", "Zr", "S", "S", "Zr", "S", "S", "Zr", "S", "S", "Zr", "S", "S", "Zr", "S", "S", "Ag", "Ag", "Ag", "Ag", "Ag", "Ag", "Ag", "Ag", "Ag", "Ag", "Ag", "Ag", "Ag", "Ag", "Ag", "Ag", "Ag", "Ag", "Ag", "Ag", "Ag", "Ag", "Ag", "Ag", "Ag", "Ag", "Ag", "Ag", "Ag", "Ag", "Ag", "Ag", "Ag", "Ag", "Ag", "Ag", "Ag", "Ag", "Ag", "Ag", "Ag", "Ag", "Ag", "Ag", "Ag", "Ag", "Ag", "Ag"], "positions_A": [[-11.827, 1.558, 17.894], [-11.827, 3.646, 19.378], [-9.988, 2.654, 16.4], [-13.664, 4.71, 17.966], [-13.688, 6.859, 19.361], [-11.82, 5.8, 16.478], [-8.148, 1.574, 17.937], [-8.132, 3.673, 19.383], [-6.321, 2.619, 16.401], [-9.979, 4.717, 17.981], [-9.992, 6.857, 19.403], [-8.165, 5.812, 16.459], [-11.833, 7.932, 17.988], [-11.842, 10.068, 19.36], [-9.974, 8.966, 16.504], [-4.482, 1.569, 17.924], [-4.464, 3.675, 19.342], [-2.621, 2.592, 16.402], [-6.303, 4.736, 17.921], [-6.294, 6.841, 19.393], [-4.479, 5.816, 16.397], [-8.146, 7.912, 18.002], [-8.148, 10.066, 19.368], [-6.307, 8.962, 16.455], [-4.612, -1.573, 14.123], [-8.5, -0.418, 14.088], [-0.014, -0.029, 14.135], [-3.916, 1.202, 14.216], [-7.813, 2.383, 14.219], [-3.2, 3.968, 14.193], [-7.137, 5.199, 14.183], [-2.499, 6.724, 14.208], [-4.818, 5.966, 12.822], [-6.902, -2.403, 12.782], [-9.418, 4.358, 12.794], [-2.3, -0.81, 12.784], [-6.198, 0.422, 12.78], [-1.628, 1.979, 12.787], [-5.522, 3.2, 12.811], [-0.907, 4.77, 12.795], [-3.218, 3.982, 11.351], [-7.126, 5.176, 11.351], [-7.816, 2.389, 11.351], [-2.529, 6.769, 11.351], [-6.437, 7.963, 11.351], [-11.034, 6.371, 11.351], [-3.908, 1.194, 11.351], [-8.506, -0.398, 11.351], [-1.609, 1.991, 9.918], [-5.517, 3.185, 9.918], [-6.207, 0.398, 9.918], [-10.115, 1.593, 9.918], [-4.828, 5.972, 9.918], [-9.425, 4.38, 9.918], [-2.299, -0.796, 9.918], [-6.896, -2.389, 9.918], [0.0, 0.0, 8.446], [-3.908, 1.194, 8.446], [-4.598, -1.593, 8.446], [-8.506, -0.398, 8.446], [-3.218, 3.982, 8.446], [-7.816, 2.389, 8.446], [-2.529, 6.769, 8.446], [-7.126, 5.176, 8.446], [-9.425, 4.38, 7.108], [-2.299, -0.796, 7.108], [-4.828, 5.972, 7.108], [-6.896, -2.389, 7.108], [-1.609, 1.991, 7.108], [-6.207, 0.398, 7.108], [-10.115, 1.593, 7.108], [-5.517, 3.185, 7.108]]}}, {"contact_thickness": "7 planes", "contact_strains": [0.0261, -0.0283], "area_A2": 93.73, "weight": 0.5, "values": {"electron_barrier_eV": null, "hole_barrier_eV": null, "work_function_of_slab_underside_eV": 4.152, "vacuum_level_change_on_adding_sheet_eV": 1.116, "rigid_work_of_separation_J_per_m2": 0.908, "spacing_between_outer_planes_A": 2.297}, "largest_force_eV_per_A": 0.027, "structure_from_learned_potential": {"cell_A": [[-1.839, 9.556, 0.0], [-9.195, -3.185, 0.0], [0.0, 0.0, 27.929]], "symbols": ["Zr", "S", "S", "Zr", "S", "S", "Zr", "S", "S", "Zr", "S", "S", "Zr", "S", "S", "Zr", "S", "S", "Zr", "S", "S", "Zr", "S", "S", "Ag", "Ag", "Ag", "Ag", "Ag", "Ag", "Ag", "Ag", "Ag", "Ag", "Ag", "Ag", "Ag", "Ag", "Ag", "Ag", "Ag", "Ag", "Ag", "Ag", "Ag", "Ag", "Ag", "Ag", "Ag", "Ag", "Ag", "Ag", "Ag", "Ag", "Ag", "Ag", "Ag", "Ag", "Ag", "Ag", "Ag", "Ag", "Ag", "Ag", "Ag", "Ag", "Ag", "Ag", "Ag", "Ag", "Ag", "Ag", "Ag", "Ag", "Ag", "Ag", "Ag", "Ag", "Ag", "Ag"], "positions_A": [[-11.821, 1.555, 19.46], [-11.824, 3.659, 20.914], [-9.976, 2.628, 17.97], [-13.658, 4.709, 19.484], [-13.686, 6.847, 20.902], [-11.825, 5.796, 18.006], [-8.159, 1.562, 19.502], [-8.131, 3.679, 20.926], [-6.322, 2.601, 17.972], [-9.972, 4.721, 19.499], [-10.0, 6.852, 20.929], [-8.156, 5.799, 17.997], [-11.84, 7.921, 19.507], [-11.842, 10.048, 20.918], [-9.98, 8.971, 18.042], [-4.487, 1.555, 19.477], [-4.461, 3.666, 20.899], [-2.63, 2.594, 17.968], [-6.296, 4.729, 19.468], [-6.297, 6.843, 20.918], [-4.466, 5.794, 17.961], [-8.151, 7.904, 19.519], [-8.15, 10.047, 20.919], [-6.317, 8.96, 18.001], [-4.599, -1.571, 15.62], [-8.507, -0.423, 15.596], [-0.003, -0.036, 15.627], [-3.905, 1.198, 15.686], [-7.819, 2.394, 15.718], [-3.221, 3.962, 15.68], [-7.14, 5.213, 15.669], [-2.516, 6.722, 15.704], [-4.818, 5.963, 14.264], [-6.898, -2.395, 14.232], [-9.422, 4.358, 14.256], [-2.293, -0.814, 14.236], [-6.205, 0.423, 14.245], [-1.621, 1.982, 14.237], [-5.532, 3.2, 14.269], [-0.909, 4.772, 14.265], [-3.218, 3.982, 12.794], [-7.126, 5.176, 12.794], [-7.816, 2.389, 12.794], [-2.529, 6.769, 12.794], [-6.437, 7.963, 12.794], [-11.034, 6.371, 12.794], [-3.908, 1.194, 12.794], [-8.506, -0.398, 12.794], [-1.609, 1.991, 11.303], [-5.517, 3.185, 11.303], [-6.207, 0.398, 11.303], [-10.115, 1.593, 11.303], [-4.828, 5.972, 11.303], [-9.425, 4.38, 11.303], [-2.299, -0.796, 11.303], [-6.896, -2.389, 11.303], [0.0, 0.0, 9.867], [-3.908, 1.194, 9.867], [-4.598, -1.593, 9.867], [-8.506, -0.398, 9.867], [-3.218, 3.982, 9.867], [-7.816, 2.389, 9.867], [-2.529, 6.769, 9.867], [-7.126, 5.176, 9.867], [-9.425, 4.38, 8.338], [-2.299, -0.796, 8.338], [-4.828, 5.972, 8.338], [-6.896, -2.389, 8.338], [-1.609, 1.991, 8.338], [-6.207, 0.398, 8.338], [-10.115, 1.593, 8.338], [-5.517, 3.185, 8.338], [-7.816, 2.389, 7.0], [-2.529, 6.769, 7.0], [-3.218, 3.982, 7.0], [-7.126, 5.176, 7.0], [-9.195, -3.185, 7.0], [-4.598, -1.593, 7.0], [-8.506, -0.398, 7.0], [-3.908, 1.194, 7.0]]}, "structure_after_dft": {"cell_A": [[-1.839, 9.556, 0.0], [-9.195, -3.185, 0.0], [0.0, 0.0, 27.929]], "symbols": ["Zr", "S", "S", "Zr", "S", "S", "Zr", "S", "S", "Zr", "S", "S", "Zr", "S", "S", "Zr", "S", "S", "Zr", "S", "S", "Zr", "S", "S", "Ag", "Ag", "Ag", "Ag", "Ag", "Ag", "Ag", "Ag", "Ag", "Ag", "Ag", "Ag", "Ag", "Ag", "Ag", "Ag", "Ag", "Ag", "Ag", "Ag", "Ag", "Ag", "Ag", "Ag", "Ag", "Ag", "Ag", "Ag", "Ag", "Ag", "Ag", "Ag", "Ag", "Ag", "Ag", "Ag", "Ag", "Ag", "Ag", "Ag", "Ag", "Ag", "Ag", "Ag", "Ag", "Ag", "Ag", "Ag", "Ag", "Ag", "Ag", "Ag", "Ag", "Ag", "Ag", "Ag"], "positions_A": [[-11.831, 1.56, 19.391], [-11.831, 3.654, 20.865], [-9.993, 2.649, 17.9], [-13.667, 4.716, 19.443], [-13.69, 6.863, 20.844], [-11.822, 5.797, 17.96], [-8.154, 1.568, 19.426], [-8.135, 3.673, 20.87], [-6.328, 2.616, 17.895], [-9.982, 4.721, 19.463], [-9.994, 6.861, 20.884], [-8.165, 5.804, 17.944], [-11.835, 7.93, 19.463], [-11.844, 10.066, 20.848], [-9.982, 8.968, 17.984], [-4.486, 1.565, 19.408], [-4.468, 3.673, 20.833], [-2.629, 2.598, 17.895], [-6.307, 4.734, 19.412], [-6.299, 6.846, 20.873], [-4.481, 5.809, 17.895], [-8.149, 7.911, 19.472], [-8.151, 10.064, 20.851], [-6.311, 8.96, 17.938], [-4.612, -1.574, 15.587], [-8.499, -0.423, 15.552], [-0.012, -0.033, 15.597], [-3.917, 1.203, 15.667], [-7.811, 2.382, 15.68], [-3.194, 3.96, 15.651], [-7.144, 5.201, 15.643], [-2.501, 6.717, 15.656], [-4.822, 5.964, 14.248], [-6.902, -2.403, 14.206], [-9.418, 4.356, 14.224], [-2.3, -0.812, 14.214], [-6.199, 0.422, 14.208], [-1.624, 1.975, 14.214], [-5.522, 3.201, 14.243], [-0.905, 4.767, 14.226], [-3.218, 3.982, 12.791], [-7.126, 5.176, 12.791], [-7.816, 2.389, 12.791], [-2.529, 6.769, 12.791], [-6.437, 7.963, 12.791], [-11.034, 6.371, 12.791], [-3.908, 1.194, 12.791], [-8.506, -0.398, 12.791], [-1.609, 1.991, 11.324], [-5.517, 3.185, 11.324], [-6.207, 0.398, 11.324], [-10.115, 1.593, 11.324], [-4.828, 5.972, 11.324], [-9.425, 4.38, 11.324], [-2.299, -0.796, 11.324], [-6.896, -2.389, 11.324], [0.0, 0.0, 9.921], [-3.908, 1.194, 9.921], [-4.598, -1.593, 9.921], [-8.506, -0.398, 9.921], [-3.218, 3.982, 9.921], [-7.816, 2.389, 9.921], [-2.529, 6.769, 9.921], [-7.126, 5.176, 9.921], [-9.425, 4.38, 8.416], [-2.299, -0.796, 8.416], [-4.828, 5.972, 8.416], [-6.896, -2.389, 8.416], [-1.609, 1.991, 8.416], [-6.207, 0.398, 8.416], [-10.115, 1.593, 8.416], [-5.517, 3.185, 8.416], [-7.816, 2.389, 7.081], [-2.529, 6.769, 7.081], [-3.218, 3.982, 7.081], [-7.126, 5.176, 7.081], [-9.195, -3.185, 7.081], [-4.598, -1.593, 7.081], [-8.506, -0.398, 7.081], [-3.908, 1.194, 7.081]]}}], "notes_on_the_results": {"why_null": "Values of electron_barrier_eV and hole_barrier_eV that aren't known to be sound are left out.", "notes": ["some of the sheet's atoms lie about a bond's length from the contact's, so mixed states may lie in its gap"]}, "run_times": ["starting structure from the learned potential PET-MAD, 2 runs (72 to 80 atoms): 29 to 32 s each on 16 vCPUs (AMD EPYC).", "r²SCAN+rVV10 relaxation in our DFT code, 2 runs (72 to 80 atoms): 569 to 806 s each on 16 vCPUs (Intel Xeon).", "r²SCAN+rVV10 single point in our DFT code, 2 runs (72 to 80 atoms): 83 to 122 s each on 60 vCPUs (AMD EPYC).", "r²SCAN+rVV10 single points on the whole and its two parts in our DFT code, 2 runs (72 to 80 atoms): 161 to 304 s each on 16 vCPUs (AMD EPYC).", "single point in r²SCAN+rVV10, in our DFT code, 2 runs (48 to 56 atoms): 49 to 63 s each on 16 vCPUs (AMD EPYC)."]}